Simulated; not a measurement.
{"formula": "LaYPtZn", "space_group": "Amm2", "property": "plasma frequency and Fermi velocity", "method": {"name": "r²SCAN", "program": "The DFT code and BoltzTraP2 26.3.1", "known_error": "In our tests on 28 metals, its plasma frequencies missed the measured ones by 13% in the median and were mostly too high, most of all in the magnets Fe and FeSn, at 1.7 and 2.6 times the measured."}, "notes": ["BoltzTraP2 interpolated the bands from 342 irreducible k-points. The sums over the Fermi surface are at 300 K, without spin–orbit coupling. The plasma frequency is Drude's, unscreened. All electrons are taken to have one mean free path λ, which isn't calculated. Correlations that make electrons heavier are left out."], "values": {"plasma_frequency_eV": 3.55, "rms_fermi_velocity_1e5_m_per_s": 3.7, "resistivity_times_mean_free_path_1e-16_ohm_m2": 15.7, "lowest_plasma_frequency_eV": 2.9, "highest_plasma_frequency_eV": 4.31, "resistivity_times_mean_free_path_along_best_axis_1e-16_ohm_m2": 11.2, "resistivity_times_mean_free_path_along_worst_axis_1e-16_ohm_m2": 22.5}, "structure": {"cell": {"a": 4.529, "b": 4.003, "c": 10.822}, "sites": [["La", "2a", 0, 0, 0], ["Y", "2b", 0.5, 0, 0.2793], ["Pt", "2a", 0, 0, 0.7173], ["Zn", "2b", 0.5, 0, 0.5734]], "relaxed_in": "r²SCAN", "starting_structure": "a calculated one from the Alexandria database"}, "ground_state": {"method": "r²SCAN", "program": "dft", "energy_above_hull_meV_per_atom": 60, "magnetic_order": "none"}, "notes_on_the_results": {"notes": ["The plasma frequency is 4.31 eV along b, 3.29 along a and 2.90 along c, with a root mean square of 3.55. On their own k-mesh, these sums have 0.86 states per eV and atom at the Fermi level.", "The resistivity times λ is 11.2 × 10⁻¹⁶ Ω m² along b, 17.4 along a and 22.5 along c, with a harmonic mean of 15.7."]}, "run_times": {"this_property": ["r²SCAN single point with band energies, 3 runs (4 atoms, 480 k-points): from 28 s (bands at 136 k-points) to 43 s (bands at 320 k-points) on 4 vCPUs (Intel Xeon), summing to 1.8 min.", "BoltzTraP2, band interpolation and Boltzmann transport, 2 runs (4 atoms, 4 bands): 5 s (136 irreducible k-points) and 6 s (342 irreducible k-points) on 4 vCPUs (AMD EPYC).", "Together these used 7.8 vCPU-minutes."]}}